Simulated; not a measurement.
{"material": "amorphous Si₀.₇In₀.₃O₁.₈₅ on 4H-SiC", "family": "amorphous insulators on GaN and silicon carbide", "design": {"channel": "4H-SiC", "host": "Si", "guest": "In", "share": 0.3, "nitrogen": 0}, "what": "one periodic stack of amorphous Si₀.₇In₀.₃O₁.₈₅ and 4H-SiC(0001), with two interfaces", "formula": "In12C120H24O86Si148", "method": "Quenched from the melt with the learned potential PET-MAD, and partly relaxed in r²SCAN with the channel's inner planes held. The barriers use this stack's line-up, HSE06 edges for the channel, and dielectric-dependent PBE0 edges for the vibrating glass. The channel is two mirrored halves, whose backs are capped with hydrogen and face each other across a gap.", "check_against_measurements": {"summary": "Barriers for holes were compared with 18 photoemission values from three groups, mostly of simple oxides on GaN. A change of insulator within one group's values was 0.63 eV off, against 1.03 eV for predicting no change, but among the metal oxides alone it was hardly better than predicting no change. Barriers for electrons failed the same check (1.6 eV off, no better than no change), and oxynitrides, the interface's own dipole and the other properties are unchecked.", "properties": {"barrier for holes": {"bar": "missed, with an error in a change of 0.63 eV, where 0.5 was allowed and predicting no change gives 1.03", "least_change_taken_as_resolved": "0.65 eV"}}, "failed": {"barrier for electrons": "an error in a change of 1.63 eV, against a bar of 0.50 and 1.60 for predicting no change"}}, "known_limit": "Against 12 measured cases on GaN and SiC, ten of this method's conduction edges were within about 0.8 eV, as often high as low. MgO's was about 3 eV too low, and that of an oxide of Al and Ti 1.5 eV too high. So a change in the barrier for electrons between insulators was no better than predicting none.", "caveats": ["By our own rule, a cell is partly crystallised if its cations' strongest Bragg peak is over half a perfect crystal's. Glassy ones have 0.15 to 0.4 of it, and some lie between.", "The hybrid's gaps of these glasses can miss those of real films by about 2 eV either way. Silica's is 9.9 eV against a measured 8.9 (Afanas'ev and Stesmans, 2000), and MgO's barriers on GaN are 2.3 eV for holes and 0.1 for electrons, against a measured 1.2 and 2.8 (Supardan and colleagues, 2019)."], "against_photoemission": "This very pair wasn't compared. In the check's SiO₂ on 4H-SiC, the insulator's conduction edge over the channel's valence edge is 0.13 eV above one group's measured value, and the barrier for holes is 0.88 eV above one group's measured value. This design may miss by another amount.", "quench_ps": 14.1, "partly_crystallised": false, "strongest_bragg_peak_of_the_cations": 0.218, "barriers_ev": {"electrons": -0.09, "holes": 3.331}, "r2scan_gap_at_one_k_point_ev": 1.482, "largest_force_left_ev_angstrom": 0.365, "structure_from_learned_potential": {"lattice_angstrom": [[9.228, 5.328, 0.0], [-9.228, 5.328, 0.0], [0.0, 0.0, 46.979]], "sites_fractional": [["Si", 0.0023, 0.5074, 0.5816], ["Si", 0.1687, 0.8354, 0.5823], ["Si", 0.9951, 0.9989, 0.5847], ["Si", 0.1616, 0.3364, 0.5847], ["Si", 0.3368, 0.6728, 0.5836], ["Si", 0.3297, 0.164, 0.585], ["Si", 0.5083, 0.5099, 0.5862], ["Si", 0.668, 0.8352, 0.5809], ["Si", 0.5063, 0.0018, 0.5841], ["Si", 0.6677, 0.3344, 0.5841], ["Si", 0.8337, 0.6669, 0.5812], ["Si", 0.8343, 0.171, 0.5816], ["C", 0.1701, 0.6712, 0.5691], ["C", 0.3371, 0.0025, 0.5706], ["C", 0.1645, 0.168, 0.5718], ["C", 0.3353, 0.5016, 0.5725], ["C", 0.502, 0.8363, 0.5693], ["C", 0.4977, 0.3352, 0.5727], ["C", 0.6679, 0.6679, 0.5685], ["C", 0.8344, 0.0032, 0.5692], ["C", 0.6666, 0.1683, 0.5696], ["C", 0.8329, 0.5007, 0.5691], ["C", 0.0016, 0.8357, 0.57], ["C", 0.0009, 0.3386, 0.569], ["Si", 0.1674, 0.6676, 0.5294], ["Si", 0.3345, 0.0007, 0.53], ["Si", 0.1662, 0.167, 0.5306], ["Si", 0.3339, 0.4999, 0.5309], ["Si", 0.5001, 0.834, 0.5295], ["Si", 0.4991, 0.3339, 0.531], ["Si", 0.6662, 0.666, 0.5292], ["Si", 0.8339, 0.0006, 0.5295], ["Si", 0.6662, 0.1667, 0.5297], ["Si", 0.8329, 0.4997, 0.5294], ["Si", 0.0002, 0.834, 0.5297], ["Si", 0.0004, 0.3343, 0.5294], ["C", 0.1667, 0.5, 0.5165], ["C", 0.3333, 0.8333, 0.5165], ["C", 0.1667, 1.0, 0.5165], ["C", 0.3333, 0.3333, 0.5165], ["C", 0.5, 0.6667, 0.5165], ["C", 0.5, 0.1667, 0.5165], ["C", 0.6667, 0.5, 0.5165], ["C", 0.8333, 0.8333, 0.5165], ["C", 0.6667, 1.0, 0.5165], ["C", 0.8333, 0.3333, 0.5165], ["C", 0.0, 0.6667, 0.5165], ["C", 0.0, 0.1667, 0.5165], ["Si", 0.1667, 0.5, 0.4761], ["Si", 0.3333, 0.8333, 0.4761], ["Si", 0.1667, 1.0, 0.4761], ["Si", 0.3333, 0.3333, 0.4761], ["Si", 0.5, 0.6667, 0.4761], ["Si", 0.5, 0.1667, 0.4761], ["Si", 0.6667, 0.5, 0.4761], ["Si", 0.8333, 0.8333, 0.4761], ["Si", 0.6667, 1.0, 0.4761], ["Si", 0.8333, 0.3333, 0.4761], ["Si", 0.0, 0.6667, 0.4761], ["Si", 0.0, 0.1667, 0.4761], ["C", 0.1667, 0.6667, 0.4627], ["C", 0.3333, 0.0, 0.4627], ["C", 0.1667, 0.1667, 0.4627], ["C", 0.3333, 0.5, 0.4627], ["C", 0.5, 0.8333, 0.4627], ["C", 0.5, 0.3333, 0.4627], ["C", 0.6667, 0.6667, 0.4627], ["C", 0.8333, 0.0, 0.4627], ["C", 0.6667, 0.1667, 0.4627], ["C", 0.8333, 0.5, 0.4627], ["C", 0.0, 0.8333, 0.4627], ["C", 0.0, 0.3333, 0.4627], ["Si", 0.1667, 0.6667, 0.4225], ["Si", 0.3333, 0.0, 0.4225], ["Si", 0.1667, 0.1667, 0.4225], ["Si", 0.3333, 0.5, 0.4225], ["Si", 0.5, 0.8333, 0.4225], ["Si", 0.5, 0.3333, 0.4225], ["Si", 0.6667, 0.6667, 0.4225], ["Si", 0.8333, 0.0, 0.4225], ["Si", 0.6667, 0.1667, 0.4225], ["Si", 0.8333, 0.5, 0.4225], ["Si", 0.0, 0.8333, 0.4225], ["Si", 0.0, 0.3333, 0.4225], ["C", 1.0, 0.5, 0.4093], ["C", 0.1667, 0.8333, 0.4093], ["C", 0.0, 0.0, 0.4093], ["C", 0.1667, 0.3333, 0.4093], ["C", 0.3333, 0.6667, 0.4093], ["C", 0.3333, 0.1667, 0.4093], ["C", 0.5, 0.5, 0.4093], ["C", 0.6667, 0.8333, 0.4093], ["C", 0.5, 1.0, 0.4093], ["C", 0.6667, 0.3333, 0.4093], ["C", 0.8333, 0.6667, 0.4093], ["C", 0.8333, 0.1667, 0.4093], ["Si", 1.0, 0.5, 0.3689], ["Si", 0.1667, 0.8333, 0.3689], ["Si", 0.0, 0.0, 0.3689], ["Si", 0.1667, 0.3333, 0.3689], ["Si", 0.3333, 0.6667, 0.3689], ["Si", 0.3333, 0.1667, 0.3689], ["Si", 0.5, 0.5, 0.3689], ["Si", 0.6667, 0.8333, 0.3689], ["Si", 0.5, 1.0, 0.3689], ["Si", 0.6667, 0.3333, 0.3689], ["Si", 0.8333, 0.6667, 0.3689], ["Si", 0.8333, 0.1667, 0.3689], ["C", 0.1667, 0.6667, 0.3555], ["C", 0.3333, 0.0, 0.3555], ["C", 0.1667, 0.1667, 0.3555], ["C", 0.3333, 0.5, 0.3555], ["C", 0.5, 0.8333, 0.3555], ["C", 0.5, 0.3333, 0.3555], ["C", 0.6667, 0.6667, 0.3555], ["C", 0.8333, 0.0, 0.3555], ["C", 0.6667, 0.1667, 0.3555], ["C", 0.8333, 0.5, 0.3555], ["C", 0.0, 0.8333, 0.3555], ["C", 0.0, 0.3333, 0.3555], ["H", 0.1667, 0.6667, 0.3327], ["H", 0.3333, 0.0, 0.3327], ["H", 0.1667, 0.1667, 0.3327], ["H", 0.3333, 0.5, 0.3327], ["H", 0.5, 0.8333, 0.3327], ["H", 0.5, 0.3333, 0.3327], ["H", 0.6667, 0.6667, 0.3327], ["H", 0.8333, 0.0, 0.3327], ["H", 0.6667, 0.1667, 0.3327], ["H", 0.8333, 0.5, 0.3327], ["H", 0.0, 0.8333, 0.3327], ["H", 0.0, 0.3333, 0.3327], ["Si", 0.0019, 0.5041, 0.9982], ["Si", 0.1637, 0.8342, 0.0003], ["Si", 0.9974, 0.003, 0.9982], ["Si", 0.1668, 0.336, 0.0076], ["Si", 0.3318, 0.6714, 0.9986], ["Si", 0.3392, 0.1702, 0.9988], ["Si", 0.4986, 0.5027, 0.9993], ["Si", 0.6652, 0.8369, 0.9983], ["Si", 0.4997, 0.0015, 0.0012], ["Si", 0.6675, 0.3358, 0.9983], ["Si", 0.828, 0.6682, 0.9986], ["Si", 0.8307, 0.1701, 0.0003], ["C", 0.1662, 0.668, 0.0133], ["C", 0.3324, 0.0028, 0.0136], ["C", 0.1686, 0.1678, 0.0121], ["C", 0.3329, 0.5044, 0.0132], ["C", 0.4985, 0.8334, 0.0134], ["C", 0.5009, 0.3367, 0.0128], ["C", 0.6638, 0.6693, 0.0128], ["C", 0.8332, 0.0034, 0.0128], ["C", 0.666, 0.17, 0.0138], ["C", 0.8338, 0.5031, 0.012], ["C", 0.9956, 0.8357, 0.0124], ["C", 0.9992, 0.3353, 0.0136], ["Si", 0.1667, 0.6672, 0.0532], ["Si", 0.3336, 0.0007, 0.0535], ["Si", 0.167, 0.1657, 0.0538], ["Si", 0.3341, 0.5019, 0.0541], ["Si", 0.4997, 0.8332, 0.0533], ["Si", 0.501, 0.3338, 0.053], ["Si", 0.6666, 0.6672, 0.053], ["Si", 0.8328, 0.9997, 0.053], ["Si", 0.6663, 0.1673, 0.0536], ["Si", 0.8334, 0.501, 0.0526], ["Si", 0.9982, 0.8332, 0.0529], ["Si", 0.9992, 0.3338, 0.0542], ["C", 0.1667, 0.5, 0.0669], ["C", 0.3333, 0.8333, 0.0669], ["C", 0.1667, 1.0, 0.0669], ["C", 0.3333, 0.3333, 0.0669], ["C", 0.5, 0.6667, 0.0669], ["C", 0.5, 0.1667, 0.0669], ["C", 0.6667, 0.5, 0.0669], ["C", 0.8333, 0.8333, 0.0669], ["C", 0.6667, 1.0, 0.0669], ["C", 0.8333, 0.3333, 0.0669], ["C", 0.0, 0.6667, 0.0669], ["C", 0.0, 0.1667, 0.0669], ["Si", 0.1667, 0.5, 0.1072], ["Si", 0.3333, 0.8333, 0.1072], ["Si", 0.1667, 1.0, 0.1072], ["Si", 0.3333, 0.3333, 0.1072], ["Si", 0.5, 0.6667, 0.1072], ["Si", 0.5, 0.1667, 0.1072], ["Si", 0.6667, 0.5, 0.1072], ["Si", 0.8333, 0.8333, 0.1072], ["Si", 0.6667, 1.0, 0.1072], ["Si", 0.8333, 0.3333, 0.1072], ["Si", 0.0, 0.6667, 0.1072], ["Si", 0.0, 0.1667, 0.1072], ["C", 0.1667, 0.6667, 0.1206], ["C", 0.3333, 0.0, 0.1206], ["C", 0.1667, 0.1667, 0.1206], ["C", 0.3333, 0.5, 0.1206], ["C", 0.5, 0.8333, 0.1206], ["C", 0.5, 0.3333, 0.1206], ["C", 0.6667, 0.6667, 0.1206], ["C", 0.8333, 0.0, 0.1206], ["C", 0.6667, 0.1667, 0.1206], ["C", 0.8333, 0.5, 0.1206], ["C", 0.0, 0.8333, 0.1206], ["C", 0.0, 0.3333, 0.1206], ["Si", 0.1667, 0.6667, 0.1608], ["Si", 0.3333, 0.0, 0.1608], ["Si", 0.1667, 0.1667, 0.1608], ["Si", 0.3333, 0.5, 0.1608], ["Si", 0.5, 0.8333, 0.1608], ["Si", 0.5, 0.3333, 0.1608], ["Si", 0.6667, 0.6667, 0.1608], ["Si", 0.8333, 0.0, 0.1608], ["Si", 0.6667, 0.1667, 0.1608], ["Si", 0.8333, 0.5, 0.1608], ["Si", 0.0, 0.8333, 0.1608], ["Si", 0.0, 0.3333, 0.1608], ["C", 1.0, 0.5, 0.1741], ["C", 0.1667, 0.8333, 0.1741], ["C", 0.0, 0.0, 0.1741], ["C", 0.1667, 0.3333, 0.1741], ["C", 0.3333, 0.6667, 0.1741], ["C", 0.3333, 0.1667, 0.1741], ["C", 0.5, 0.5, 0.1741], ["C", 0.6667, 0.8333, 0.1741], ["C", 0.5, 1.0, 0.1741], ["C", 0.6667, 0.3333, 0.1741], ["C", 0.8333, 0.6667, 0.1741], ["C", 0.8333, 0.1667, 0.1741], ["Si", 1.0, 0.5, 0.2144], ["Si", 0.1667, 0.8333, 0.2144], ["Si", 0.0, 0.0, 0.2144], ["Si", 0.1667, 0.3333, 0.2144], ["Si", 0.3333, 0.6667, 0.2144], ["Si", 0.3333, 0.1667, 0.2144], ["Si", 0.5, 0.5, 0.2144], ["Si", 0.6667, 0.8333, 0.2144], ["Si", 0.5, 1.0, 0.2144], ["Si", 0.6667, 0.3333, 0.2144], ["Si", 0.8333, 0.6667, 0.2144], ["Si", 0.8333, 0.1667, 0.2144], ["C", 0.1667, 0.6667, 0.2278], ["C", 0.3333, 0.0, 0.2278], ["C", 0.1667, 0.1667, 0.2278], ["C", 0.3333, 0.5, 0.2278], ["C", 0.5, 0.8333, 0.2278], ["C", 0.5, 0.3333, 0.2278], ["C", 0.6667, 0.6667, 0.2278], ["C", 0.8333, 0.0, 0.2278], ["C", 0.6667, 0.1667, 0.2278], ["C", 0.8333, 0.5, 0.2278], ["C", 0.0, 0.8333, 0.2278], ["C", 0.0, 0.3333, 0.2278], ["H", 0.1667, 0.6667, 0.2506], ["H", 0.3333, 0.0, 0.2506], ["H", 0.1667, 0.1667, 0.2506], ["H", 0.3333, 0.5, 0.2506], ["H", 0.5, 0.8333, 0.2506], ["H", 0.5, 0.3333, 0.2506], ["H", 0.6667, 0.6667, 0.2506], ["H", 0.8333, 0.0, 0.2506], ["H", 0.6667, 0.1667, 0.2506], ["H", 0.8333, 0.5, 0.2506], ["H", 0.0, 0.8333, 0.2506], ["H", 0.0, 0.3333, 0.2506], ["O", 0.1905, 0.7575, 0.8262], ["O", 0.0096, 0.5321, 0.616], ["O", 0.2142, 0.7003, 0.918], ["O", 0.8414, 0.1783, 0.8586], ["Si", 0.235, 0.9838, 0.6394], ["Si", 0.8451, 0.0077, 0.7178], ["O", 0.6413, 0.4695, 0.8555], ["O", 0.3844, 0.7335, 0.8575], ["Si", 0.953, 0.9739, 0.6557], ["O", 0.7994, 0.1355, 0.7098], ["O", 0.1289, 0.3334, 0.6194], ["Si", 0.3973, 0.7733, 0.7555], ["O", 0.3986, 0.163, 0.9029], ["Si", 0.2785, 0.2147, 0.894], ["O", 0.8214, 0.6641, 0.6165], ["O", 0.6163, 0.2037, 0.8694], ["Si", 0.7009, 0.7029, 0.6312], ["In", 0.8336, 0.4724, 0.6442], ["Si", 0.1666, 0.8735, 0.7616], ["Si", 0.6883, 0.1909, 0.7003], ["O", 0.7252, 0.4502, 0.7991], ["O", 0.3377, 0.6703, 0.9641], ["O", 0.8284, 0.1857, 0.966], ["O", 0.5007, 0.0006, 0.9667], ["O", 0.8582, 0.6235, 0.7244], ["O", 0.4172, 0.3907, 0.8965], ["O", 0.5396, 0.1587, 0.7173], ["O", 0.1604, 0.8344, 0.9666], ["Si", 0.829, 0.6913, 0.9302], ["In", 0.3342, 0.437, 0.6915], ["O", 0.7895, 0.3706, 0.7029], ["O", 0.3483, 0.9651, 0.6596], ["O", 0.9259, 0.0398, 0.7473], ["O", 0.0091, 0.0235, 0.9637], ["O", 0.5916, 0.427, 0.7225], ["O", 0.2141, 0.5166, 0.6724], ["O", 0.1022, 0.9552, 0.6608], ["Si", 0.0986, 0.7427, 0.9062], ["O", 0.6743, 0.8244, 0.6153], ["O", 0.5137, 0.0128, 0.9133], ["O", 0.152, 0.9096, 0.7293], ["O", 0.1697, 0.9133, 0.9104], ["O", 0.6351, 0.1462, 0.6676], ["O", 0.5257, 0.8685, 0.67], ["Si", 0.9769, 0.2577, 0.6383], ["O", 0.8463, 0.3441, 0.9022], ["Si", 0.9842, 0.0283, 0.9294], ["In", 0.445, 0.1111, 0.7773], ["In", 0.6733, 0.0106, 0.9398], ["O", 0.645, 0.9152, 0.8761], ["O", 0.6729, 0.3353, 0.618], ["O", 0.8944, 0.6677, 0.8303], ["O", 0.8022, 0.8095, 0.657], ["O", 0.0622, 0.6986, 0.8732], ["Si", 0.1519, 0.4524, 0.7549], ["O", 0.9105, 0.9813, 0.8611], ["O", 0.3564, 0.2574, 0.6949], ["O", 0.1981, 0.4473, 0.9267], ["Si", 0.7946, 0.29, 0.8708], ["Si", 0.4793, 0.0833, 0.8862], ["O", 0.4177, 0.7704, 0.7212], ["O", 0.1324, 0.337, 0.7776], ["O", 0.1478, 0.1488, 0.9169], ["O", 0.5481, 0.5506, 0.6211], ["Si", 0.5068, 0.7516, 0.8801], ["O", 0.943, 0.6443, 0.9211], ["O", 0.3491, 0.1712, 0.9635], ["Si", 0.057, 0.7613, 0.8426], ["Si", 0.6023, 0.9704, 0.7984], ["In", 0.0353, 0.4597, 0.6994], ["Si", 0.295, 0.6191, 0.931], ["O", 0.3451, 0.6912, 0.6175], ["O", 0.8429, 0.1785, 0.6161], ["O", 0.9819, 0.9854, 0.6189], ["O", 0.8465, 0.4134, 0.8463], ["O", 0.9359, 0.3535, 0.6592], ["O", 0.2821, 0.6113, 0.7649], ["O", 0.9419, 0.9702, 0.6946], ["Si", 0.7712, 0.4977, 0.8324], ["O", 0.3066, 0.1301, 0.6201], ["O", 0.5643, 0.6463, 0.8692], ["O", 0.209, 0.1825, 0.863], ["O", 0.8057, 0.6673, 0.964], ["O", 0.8876, 0.1023, 0.9209], ["O", 0.6875, 0.8643, 0.7154], ["Si", 0.3466, 0.8441, 0.8415], ["O", 0.5457, 0.842, 0.7741], ["O", 0.3274, 0.8782, 0.7619], ["O", 0.674, 0.5651, 0.9127], ["O", 0.457, 0.9381, 0.8163], ["In", 0.0971, 0.1324, 0.775], ["O", 0.3646, 0.9659, 0.8645], ["Si", 0.5375, 0.7805, 0.698], ["O", 0.3875, 0.2275, 0.7517], ["In", 0.3253, 0.9782, 0.9417], ["O", 0.6647, 0.3355, 0.9636], ["O", 0.7282, 0.5365, 0.6719], ["O", 0.1047, 0.9285, 0.8419], ["In", 0.008, 0.8056, 0.6988], ["O", 0.5175, 0.6292, 0.6877], ["O", 0.0106, 0.4951, 0.9647], ["In", 0.1893, 0.653, 0.6454], ["Si", 0.7786, 0.009, 0.8536], ["O", 0.0081, 0.4701, 0.746], ["O", 0.0364, 0.7376, 0.776], ["O", 0.1781, 0.4058, 0.723], ["In", 0.9743, 0.3424, 0.9338], ["O", 0.45, 0.7031, 0.9124], ["O", 0.1732, 0.8416, 0.6179], ["O", 0.523, 0.0019, 0.6189], ["O", 0.8836, 0.8566, 0.9199], ["In", 0.5172, 0.3647, 0.9417], ["Si", 0.4574, 0.259, 0.7206], ["Si", 0.5135, 0.9948, 0.6533], ["O", 0.212, 0.0151, 0.7822], ["In", 0.8775, 0.5399, 0.7674], ["O", 0.7165, 0.9678, 0.8207], ["Si", 0.0678, 0.0559, 0.8449], ["Si", 0.5773, 0.5159, 0.8823], ["O", 0.0355, 0.6442, 0.6754], ["Si", 0.7375, 0.4976, 0.7043], ["O", 0.6381, 0.1211, 0.7827], ["O", 0.9797, 0.1384, 0.6586], ["O", 0.0482, 0.1198, 0.8163], ["O", 0.4805, 0.4999, 0.9652], ["O", 0.6705, 0.8486, 0.9641]]}, "structure_after_r2scan": {"lattice_angstrom": [[9.228, 5.328, 0.0], [-9.228, 5.328, 0.0], [0.0, 0.0, 46.979]], "sites_fractional": [["Si", 0.0029, 0.5053, 0.5818], ["Si", 0.1696, 0.8334, 0.5824], ["Si", 0.9958, 0.996, 0.5848], ["Si", 0.1617, 0.3328, 0.5846], ["Si", 0.337, 0.6705, 0.5836], ["Si", 0.3299, 0.1616, 0.5851], ["Si", 0.5079, 0.5077, 0.5861], ["Si", 0.668, 0.8341, 0.5809], ["Si", 0.5068, 0.9999, 0.5842], ["Si", 0.6661, 0.3313, 0.584], ["Si", 0.834, 0.6652, 0.5813], ["Si", 0.8349, 0.1686, 0.582], ["C", 0.1702, 0.669, 0.5693], ["C", 0.3378, 0.0009, 0.5707], ["C", 0.1649, 0.1655, 0.5719], ["C", 0.3349, 0.4993, 0.5726], ["C", 0.5019, 0.8345, 0.5693], ["C", 0.4974, 0.3333, 0.5727], ["C", 0.6682, 0.6667, 0.5685], ["C", 0.8351, 0.0016, 0.5695], ["C", 0.6674, 0.1666, 0.5699], ["C", 0.8328, 0.4985, 0.5695], ["C", 0.0021, 0.8335, 0.5702], ["C", 0.0011, 0.3366, 0.5693], ["Si", 0.1675, 0.6672, 0.5294], ["Si", 0.3347, 0.0004, 0.5301], ["Si", 0.1662, 0.1665, 0.5306], ["Si", 0.3338, 0.4994, 0.5308], ["Si", 0.5001, 0.8338, 0.5295], ["Si", 0.4989, 0.3334, 0.5309], ["Si", 0.6663, 0.6659, 0.5292], ["Si", 0.834, 0.0004, 0.5296], ["Si", 0.6664, 0.1663, 0.5298], ["Si", 0.8329, 0.4993, 0.5295], ["Si", 0.0004, 0.8336, 0.5298], ["Si", 0.0003, 0.334, 0.5295], ["C", 0.1667, 0.5, 0.5165], ["C", 0.3333, 0.8333, 0.5165], ["C", 0.1667, 1.0, 0.5165], ["C", 0.3333, 0.3333, 0.5165], ["C", 0.5, 0.6667, 0.5165], ["C", 0.5, 0.1667, 0.5165], ["C", 0.6667, 0.5, 0.5165], ["C", 0.8333, 0.8333, 0.5165], ["C", 0.6667, 1.0, 0.5165], ["C", 0.8333, 0.3333, 0.5165], ["C", 0.0, 0.6667, 0.5165], ["C", 0.0, 0.1667, 0.5165], ["Si", 0.1667, 0.5, 0.4761], ["Si", 0.3333, 0.8333, 0.4761], ["Si", 0.1667, 1.0, 0.4761], ["Si", 0.3333, 0.3333, 0.4761], ["Si", 0.5, 0.6667, 0.4761], ["Si", 0.5, 0.1667, 0.4761], ["Si", 0.6667, 0.5, 0.4761], ["Si", 0.8333, 0.8333, 0.4761], ["Si", 0.6667, 1.0, 0.4761], ["Si", 0.8333, 0.3333, 0.4761], ["Si", 0.0, 0.6667, 0.4761], ["Si", 0.0, 0.1667, 0.4761], ["C", 0.1667, 0.6667, 0.4627], ["C", 0.3333, 0.0, 0.4627], ["C", 0.1667, 0.1667, 0.4627], ["C", 0.3333, 0.5, 0.4627], ["C", 0.5, 0.8333, 0.4627], ["C", 0.5, 0.3333, 0.4627], ["C", 0.6667, 0.6667, 0.4627], ["C", 0.8333, 0.0, 0.4627], ["C", 0.6667, 0.1667, 0.4627], ["C", 0.8333, 0.5, 0.4627], ["C", 0.0, 0.8333, 0.4627], ["C", 0.0, 0.3333, 0.4627], ["Si", 0.1667, 0.6667, 0.4225], ["Si", 0.3333, 0.0, 0.4225], ["Si", 0.1667, 0.1667, 0.4225], ["Si", 0.3333, 0.5, 0.4225], ["Si", 0.5, 0.8333, 0.4225], ["Si", 0.5, 0.3333, 0.4225], ["Si", 0.6667, 0.6667, 0.4225], ["Si", 0.8333, 0.0, 0.4225], ["Si", 0.6667, 0.1667, 0.4225], ["Si", 0.8333, 0.5, 0.4225], ["Si", 0.0, 0.8333, 0.4225], ["Si", 0.0, 0.3333, 0.4225], ["C", 1.0, 0.5, 0.4093], ["C", 0.1667, 0.8333, 0.4093], ["C", 0.0, 0.0, 0.4093], ["C", 0.1667, 0.3333, 0.4093], ["C", 0.3333, 0.6667, 0.4093], ["C", 0.3333, 0.1667, 0.4093], ["C", 0.5, 0.5, 0.4093], ["C", 0.6667, 0.8333, 0.4093], ["C", 0.5, 1.0, 0.4093], ["C", 0.6667, 0.3333, 0.4093], ["C", 0.8333, 0.6667, 0.4093], ["C", 0.8333, 0.1667, 0.4093], ["Si", 1.0, 0.5, 0.3689], ["Si", 0.1667, 0.8333, 0.3689], ["Si", 0.0, 0.0, 0.3689], ["Si", 0.1667, 0.3333, 0.3689], ["Si", 0.3333, 0.6667, 0.3689], ["Si", 0.3333, 0.1667, 0.3689], ["Si", 0.5, 0.5, 0.3689], ["Si", 0.6667, 0.8333, 0.3689], ["Si", 0.5, 1.0, 0.3689], ["Si", 0.6667, 0.3333, 0.3689], ["Si", 0.8333, 0.6667, 0.3689], ["Si", 0.8333, 0.1667, 0.3689], ["C", 0.1667, 0.6667, 0.3555], ["C", 0.3333, 0.0, 0.3555], ["C", 0.1667, 0.1667, 0.3555], ["C", 0.3333, 0.5, 0.3555], ["C", 0.5, 0.8333, 0.3555], ["C", 0.5, 0.3333, 0.3555], ["C", 0.6667, 0.6667, 0.3555], ["C", 0.8333, 0.0, 0.3555], ["C", 0.6667, 0.1667, 0.3555], ["C", 0.8333, 0.5, 0.3555], ["C", 0.0, 0.8333, 0.3555], ["C", 0.0, 0.3333, 0.3555], ["H", 0.1667, 0.6667, 0.3327], ["H", 0.3333, 0.0, 0.3327], ["H", 0.1667, 0.1667, 0.3327], ["H", 0.3333, 0.5, 0.3327], ["H", 0.5, 0.8333, 0.3327], ["H", 0.5, 0.3333, 0.3327], ["H", 0.6667, 0.6667, 0.3327], ["H", 0.8333, 0.0, 0.3327], ["H", 0.6667, 0.1667, 0.3327], ["H", 0.8333, 0.5, 0.3327], ["H", 0.0, 0.8333, 0.3327], ["H", 0.0, 0.3333, 0.3327], ["Si", 0.9992, 0.4995, 0.9993], ["Si", 0.1609, 0.8307, 0.0004], ["Si", 0.9962, 0.9985, 0.999], ["Si", 0.1675, 0.3362, 0.0031], ["Si", 0.3302, 0.6693, 0.9997], ["Si", 0.3361, 0.1646, 0.9986], ["Si", 0.4977, 0.5013, 0.9999], ["Si", 0.665, 0.8327, 0.9989], ["Si", 0.5003, 0.9998, 0.001], ["Si", 0.6668, 0.333, 0.9988], ["Si", 0.8272, 0.6634, 0.9992], ["Si", 0.8307, 0.1664, 0.0007], ["C", 0.1645, 0.666, 0.0136], ["C", 0.3315, 0.9989, 0.0134], ["C", 0.1677, 0.1672, 0.0112], ["C", 0.3317, 0.5024, 0.0132], ["C", 0.4984, 0.832, 0.0134], ["C", 0.4987, 0.3332, 0.0127], ["C", 0.664, 0.6663, 0.0132], ["C", 0.8324, 0.0001, 0.0131], ["C", 0.6659, 0.1675, 0.0139], ["C", 0.8324, 0.4998, 0.0128], ["C", 0.9943, 0.8321, 0.0128], ["C", 0.9999, 0.332, 0.0134], ["Si", 0.1663, 0.6668, 0.0534], ["Si", 0.3334, 0.0001, 0.0534], ["Si", 0.1669, 0.1667, 0.0533], ["Si", 0.3329, 0.5006, 0.0539], ["Si", 0.4996, 0.8329, 0.0534], ["Si", 0.5003, 0.3331, 0.053], ["Si", 0.6665, 0.6667, 0.0532], ["Si", 0.8327, 0.9992, 0.0532], ["Si", 0.6664, 0.1668, 0.0536], ["Si", 0.8332, 0.5003, 0.053], ["Si", 0.9979, 0.8324, 0.0531], ["Si", 0.0001, 0.333, 0.0539], ["C", 0.1667, 0.5, 0.0669], ["C", 0.3333, 0.8333, 0.0669], ["C", 0.1667, 1.0, 0.0669], ["C", 0.3333, 0.3333, 0.0669], ["C", 0.5, 0.6667, 0.0669], ["C", 0.5, 0.1667, 0.0669], ["C", 0.6667, 0.5, 0.0669], ["C", 0.8333, 0.8333, 0.0669], ["C", 0.6667, 1.0, 0.0669], ["C", 0.8333, 0.3333, 0.0669], ["C", 0.0, 0.6667, 0.0669], ["C", 0.0, 0.1667, 0.0669], ["Si", 0.1667, 0.5, 0.1072], ["Si", 0.3333, 0.8333, 0.1072], ["Si", 0.1667, 1.0, 0.1072], ["Si", 0.3333, 0.3333, 0.1072], ["Si", 0.5, 0.6667, 0.1072], ["Si", 0.5, 0.1667, 0.1072], ["Si", 0.6667, 0.5, 0.1072], ["Si", 0.8333, 0.8333, 0.1072], ["Si", 0.6667, 1.0, 0.1072], ["Si", 0.8333, 0.3333, 0.1072], ["Si", 0.0, 0.6667, 0.1072], ["Si", 0.0, 0.1667, 0.1072], ["C", 0.1667, 0.6667, 0.1206], ["C", 0.3333, 0.0, 0.1206], ["C", 0.1667, 0.1667, 0.1206], ["C", 0.3333, 0.5, 0.1206], ["C", 0.5, 0.8333, 0.1206], ["C", 0.5, 0.3333, 0.1206], ["C", 0.6667, 0.6667, 0.1206], ["C", 0.8333, 0.0, 0.1206], ["C", 0.6667, 0.1667, 0.1206], ["C", 0.8333, 0.5, 0.1206], ["C", 0.0, 0.8333, 0.1206], ["C", 0.0, 0.3333, 0.1206], ["Si", 0.1667, 0.6667, 0.1608], ["Si", 0.3333, 0.0, 0.1608], ["Si", 0.1667, 0.1667, 0.1608], ["Si", 0.3333, 0.5, 0.1608], ["Si", 0.5, 0.8333, 0.1608], ["Si", 0.5, 0.3333, 0.1608], ["Si", 0.6667, 0.6667, 0.1608], ["Si", 0.8333, 0.0, 0.1608], ["Si", 0.6667, 0.1667, 0.1608], ["Si", 0.8333, 0.5, 0.1608], ["Si", 0.0, 0.8333, 0.1608], ["Si", 0.0, 0.3333, 0.1608], ["C", 1.0, 0.5, 0.1741], ["C", 0.1667, 0.8333, 0.1741], ["C", 0.0, 0.0, 0.1741], ["C", 0.1667, 0.3333, 0.1741], ["C", 0.3333, 0.6667, 0.1741], ["C", 0.3333, 0.1667, 0.1741], ["C", 0.5, 0.5, 0.1741], ["C", 0.6667, 0.8333, 0.1741], ["C", 0.5, 1.0, 0.1741], ["C", 0.6667, 0.3333, 0.1741], ["C", 0.8333, 0.6667, 0.1741], ["C", 0.8333, 0.1667, 0.1741], ["Si", 1.0, 0.5, 0.2144], ["Si", 0.1667, 0.8333, 0.2144], ["Si", 0.0, 0.0, 0.2144], ["Si", 0.1667, 0.3333, 0.2144], ["Si", 0.3333, 0.6667, 0.2144], ["Si", 0.3333, 0.1667, 0.2144], ["Si", 0.5, 0.5, 0.2144], ["Si", 0.6667, 0.8333, 0.2144], ["Si", 0.5, 1.0, 0.2144], ["Si", 0.6667, 0.3333, 0.2144], ["Si", 0.8333, 0.6667, 0.2144], ["Si", 0.8333, 0.1667, 0.2144], ["C", 0.1667, 0.6667, 0.2278], ["C", 0.3333, 0.0, 0.2278], ["C", 0.1667, 0.1667, 0.2278], ["C", 0.3333, 0.5, 0.2278], ["C", 0.5, 0.8333, 0.2278], ["C", 0.5, 0.3333, 0.2278], ["C", 0.6667, 0.6667, 0.2278], ["C", 0.8333, 0.0, 0.2278], ["C", 0.6667, 0.1667, 0.2278], ["C", 0.8333, 0.5, 0.2278], ["C", 0.0, 0.8333, 0.2278], ["C", 0.0, 0.3333, 0.2278], ["H", 0.1667, 0.6667, 0.2506], ["H", 0.3333, 0.0, 0.2506], ["H", 0.1667, 0.1667, 0.2506], ["H", 0.3333, 0.5, 0.2506], ["H", 0.5, 0.8333, 0.2506], ["H", 0.5, 0.3333, 0.2506], ["H", 0.6667, 0.6667, 0.2506], ["H", 0.8333, 0.0, 0.2506], ["H", 0.6667, 0.1667, 0.2506], ["H", 0.8333, 0.5, 0.2506], ["H", 0.0, 0.8333, 0.2506], ["H", 0.0, 0.3333, 0.2506], ["O", 0.1804, 0.709, 0.8287], ["O", 0.0108, 0.5285, 0.6166], ["O", 0.1568, 0.5573, 0.9168], ["O", 0.8111, 0.1176, 0.861], ["Si", 0.2407, 0.9802, 0.6391], ["Si", 0.8513, 0.9924, 0.7179], ["O", 0.6441, 0.4357, 0.8553], ["O", 0.3467, 0.6764, 0.8669], ["Si", 0.955, 0.9634, 0.6557], ["O", 0.8135, 0.1264, 0.7106], ["O", 0.1299, 0.3256, 0.6195], ["Si", 0.4092, 0.7579, 0.7548], ["O", 0.3702, 0.0894, 0.8997], ["Si", 0.2733, 0.1652, 0.8935], ["O", 0.8198, 0.6602, 0.6166], ["O", 0.6123, 0.1815, 0.8737], ["Si", 0.6999, 0.7011, 0.6306], ["In", 0.83, 0.4549, 0.6431], ["Si", 0.1835, 0.8635, 0.7637], ["Si", 0.7036, 0.1822, 0.701], ["O", 0.7272, 0.411, 0.7979], ["O", 0.3293, 0.67, 0.9646], ["O", 0.8274, 0.1736, 0.9661], ["O", 0.5056, 0.0003, 0.9662], ["O", 0.881, 0.616, 0.7265], ["O", 0.4217, 0.3366, 0.8985], ["O", 0.5595, 0.1516, 0.7196], ["O", 0.1522, 0.8304, 0.9665], ["Si", 0.8329, 0.6638, 0.9308], ["In", 0.3458, 0.4223, 0.6914], ["O", 0.8072, 0.3612, 0.7049], ["O", 0.3571, 0.9712, 0.6601], ["O", 0.9279, 0.0203, 0.7481], ["O", 0.0025, 0.0067, 0.9644], ["O", 0.612, 0.4216, 0.7233], ["O", 0.2164, 0.4857, 0.6714], ["O", 0.1055, 0.9457, 0.6607], ["Si", 0.0902, 0.66, 0.9068], ["O", 0.6737, 0.8231, 0.6153], ["O", 0.5125, 0.9655, 0.9115], ["O", 0.1619, 0.9089, 0.7324], ["O", 0.207, 0.8257, 0.9089], ["O", 0.6448, 0.1385, 0.6686], ["O", 0.5238, 0.8599, 0.6698], ["Si", 0.9799, 0.2486, 0.6388], ["O", 0.8596, 0.3154, 0.9014], ["Si", 0.9795, 0.9998, 0.9303], ["In", 0.4625, 0.1043, 0.7801], ["In", 0.6765, 0.9973, 0.9402], ["O", 0.6304, 0.846, 0.8777], ["O", 0.6641, 0.3272, 0.6181], ["O", 0.8926, 0.6232, 0.8296], ["O", 0.7997, 0.8042, 0.6569], ["O", 0.0346, 0.6279, 0.8741], ["Si", 0.1679, 0.4356, 0.7562], ["O", 0.905, 0.9389, 0.8632], ["O", 0.3716, 0.2469, 0.6979], ["O", 0.1981, 0.39, 0.9479], ["Si", 0.7877, 0.2478, 0.8717], ["Si", 0.4751, 0.0351, 0.8847], ["O", 0.4194, 0.7514, 0.7205], ["O", 0.1514, 0.3175, 0.7784], ["O", 0.1456, 0.0985, 0.9168], ["O", 0.5477, 0.5481, 0.6212], ["Si", 0.4833, 0.6899, 0.8842], ["O", 0.9392, 0.6055, 0.9233], ["O", 0.3472, 0.1582, 0.9631], ["Si", 0.0487, 0.7122, 0.8451], ["Si", 0.5923, 0.9099, 0.8018], ["In", 0.0499, 0.4485, 0.7005], ["Si", 0.2848, 0.5601, 0.9377], ["O", 0.3478, 0.6887, 0.6176], ["O", 0.8449, 0.175, 0.6167], ["O", 0.9839, 0.9799, 0.6192], ["O", 0.8368, 0.361, 0.8452], ["O", 0.942, 0.3482, 0.6596], ["O", 0.2989, 0.5958, 0.7656], ["O", 0.9493, 0.9563, 0.6952], ["Si", 0.7689, 0.4529, 0.8318], ["O", 0.3076, 0.1277, 0.6203], ["O", 0.5256, 0.5781, 0.8698], ["O", 0.2009, 0.1445, 0.8628], ["O", 0.8039, 0.6521, 0.9644], ["O", 0.8869, 0.0747, 0.9209], ["O", 0.6906, 0.855, 0.7142], ["Si", 0.3383, 0.7791, 0.8428], ["O", 0.5677, 0.834, 0.7702], ["O", 0.342, 0.8645, 0.7628], ["O", 0.676, 0.5405, 0.9123], ["O", 0.44, 0.7986, 0.8165], ["In", 0.099, 0.1071, 0.7759], ["O", 0.3955, 0.9375, 0.8572], ["Si", 0.5411, 0.7698, 0.6967], ["O", 0.4157, 0.2248, 0.7545], ["In", 0.3243, 0.9551, 0.9419], ["O", 0.6642, 0.3316, 0.9641], ["O", 0.7593, 0.5378, 0.6739], ["O", 0.0974, 0.8801, 0.8472], ["In", 0.0324, 0.8028, 0.6998], ["O", 0.5229, 0.6198, 0.6859], ["O", 0.0019, 0.4851, 0.9659], ["In", 0.1924, 0.6299, 0.646], ["Si", 0.7641, 0.9519, 0.856], ["O", 0.0221, 0.452, 0.7486], ["O", 0.0538, 0.7254, 0.7779], ["O", 0.1934, 0.3943, 0.7238], ["In", 0.9764, 0.3294, 0.9366], ["O", 0.4298, 0.6345, 0.9165], ["O", 0.1788, 0.8387, 0.618], ["O", 0.5263, 0.9998, 0.6191], ["O", 0.8958, 0.8293, 0.9201], ["In", 0.5094, 0.3551, 0.9442], ["Si", 0.4785, 0.2531, 0.7227], ["Si", 0.5173, 0.9909, 0.6534], ["O", 0.2312, 0.0047, 0.7847], ["In", 0.8944, 0.5281, 0.7689], ["O", 0.7147, 0.9125, 0.8226], ["Si", 0.0594, 0.0084, 0.8461], ["Si", 0.5761, 0.473, 0.8827], ["O", 0.0721, 0.6453, 0.6799], ["Si", 0.761, 0.4919, 0.706], ["O", 0.6105, 0.0703, 0.7981], ["O", 0.9789, 0.1273, 0.6593], ["O", 0.0365, 0.0615, 0.8164], ["O", 0.4828, 0.5012, 0.9656], ["O", 0.6682, 0.8363, 0.9647]]}, "definitions": "The barrier for holes is the channel's valence edge less the insulator's, and that for electrons is the insulator's conduction edge less the channel's. By our own rule, the glass's valence edge passes over one filled level for every 20 anions, which in oxides usually puts it 0.2 to 0.7 eV under the highest, and with nitrogen can put it further. Its conduction edge passes over up to as many empty levels that are spread over fewer than ten atoms.", "run_times": ["r²SCAN and HSE06 on the channel's crystal (8 atoms): 8 s on 16 vCPUs (Intel Xeon).", "melt, quench and vibrations of the glass with PET-MAD, 6 runs (114 atoms): 982 to 2,433 s each on 4 vCPUs (AMD EPYC, Intel Xeon).", "r²SCAN relaxation of the glass in the DFT code, 6 runs (114 atoms): 169 to 871 s each on 16 vCPUs (AMD EPYC).", "levels of the glass in the DFT code, once with HSE06 and twice with dielectric-dependent PBE0, 6 runs (114 atoms): 224 to 429 s each on 16 vCPUs (AMD EPYC, Intel Xeon).", "melt and quench of the insulator on the channel with PET-MAD, 10 runs (294 atoms): 911 to 2,021 s each on 16 vCPUs (AMD EPYC, Intel Xeon).", "r²SCAN relaxation of the stack in the DFT code, 10 runs (390 atoms): 237 to 1,287 s each on 16 vCPUs (AMD EPYC, Intel Xeon)."]}